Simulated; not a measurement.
{"formula": "TiCoP", "space_group": "Pnma", "property": "pair of antisites", "of": {"defect": "Co and Ti on each other's sites", "charge": 0}, "method": {"name": "r²SCAN supercell, relaxed in a fixed cell", "program": "dft", "known_error": "It wasn't checked against measurement; in our tests larger cells changed it by up to 0.52 eV, and may change it by more where the two atoms aren't neighbours or leave their sites."}, "notes": ["Two nearby atoms of unlike elements, from among Co and Ti, were exchanged in a supercell of 72 atoms that repeats every 9.7 Å, and all atoms were relaxed in the fixed cell."], "structure": {"cell": {"a": 6, "b": 3.533, "c": 6.788}, "sites": [["Ti", "4c", 0.0234, 0.25, 0.179], ["Co", "4c", 0.1388, 0.25, 0.5626], ["P", "4c", 0.2678, 0.25, 0.8794]], "relaxed_in": "r²SCAN", "starting_structure": "a calculated one from the Materials Project"}, "values": {"energy_to_exchange_two_nearby_atoms_eV": 3.59}, "ground_state": {"method": "r²SCAN", "program": "dft", "energy_above_hull_meV_per_atom": 0, "magnetic_order": "none"}, "notes_on_the_results": {"notes": ["The cheapest pair is Co–Ti (2.69 Å), whose exchange takes 3.59 eV.", "The mean distance to the atoms that were nearest to each site goes from 2.25 to 2.37 Å with Ti on Co's site (4 P) and from 2.63 to 2.63 Å with Co on Ti's site (1 Ti, 4 Co and 5 P, which end at 2.32 to 2.77 Å).", "The exchanged atoms' moments: Co +1.6 μB, against +0.0 on its own site. Each is counted in a sphere whose size follows the atom's shortest bond, so part of a change can come from that. It has a moment of 2.91 μB.", "A learned potential (PET-OMat) gave DFT its first guesses, and found no other low minimum by pushing the atoms around this pair, leaving aside any in which it goes back. Also relaxed: Co–Ti (2.67 Å), 0.15 eV higher; Co–Ti (2.80 Å), 0.33 eV higher; Co–Ti (2.83 Å), 0.34 eV higher. Part of that comparison is only on the relaxation's coarser k-points."]}, "run_times": {"this_property": ["The learned potential PET-OMat, relaxations of a supercell with an antisite pair (72 atoms, 4 defect positions): 25 s on 16 vCPUs (AMD EPYC).", "r²SCAN relaxation in a fixed cell, 9 runs (72 atoms, 18 k-points): from 61 s (4 steps) to 4.7 min (spin-polarised, 7 steps) on 16 vCPUs (AMD EPYC), summing to 21 min.", "r²SCAN single point, 7 runs (72 atoms, spin-polarised): from 2.0 min (18 k-points) to 15 min (180 k-points) on 16 vCPUs (AMD EPYC), summing to 42 min.", "r²SCAN single point, 2 runs (12 atoms): 68 s (108 k-points) and 2.0 min (1,080 k-points) on 4 vCPUs.", "Together these used 17 vCPU-hours.", "Its runs, timed or not, include those on the perfect crystal."]}}